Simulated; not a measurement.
{"series": "The ions of Si(OEt)2X2, in the gas", "what_changes": "the ligand X", "about": "These values are gathered from the members' own records, and the series may have further members that aren't given here. A pair of members is compared in the methods that have both. The methods disagree on it if two put it in opposite orders, each by more than any stated margin, and it's otherwise too close to tell if one is within that margin. Signs are counted likewise. A percentage is null where the mean size is within the margin. Agreement between methods doesn't show that they're right.", "quantities": [{"quantity": "the vertical ionisation energy, in eV", "methods_and_checks": ["Single points in PySCF, in a triple-zeta basis with diffuse functions (quadruple zeta for CCSD(T)), on ωB97X-D3(BJ) structures, with a shared spin–orbit shift and, unless the value is vertical, zero-point energy. A member may never have been made. The check that follows covers only the members that are marked as within it. On 58 measured vertical ionisation energies of main-group molecules (all closed-shell, and mostly halides, hydrides and organics), ωB97M-V is off by a mean of 0.14 eV (1.3%), which passes the limit of 3% that was set beforehand, as do its trends."], "members": [{"member": "SiH2(OEt)2 (X = H)", "ωB97M-V": 10.39, "PBE0-D3(BJ)": 9.96, "r²SCAN-D4": 9.63, "B2GP-PLYP-D3(BJ)": 10.59, "CCSD(T)": 10.59}, {"member": "SiMe2(OEt)2 (X = Me)", "ωB97M-V": 9.9, "PBE0-D3(BJ)": 9.46, "r²SCAN-D4": 9.12, "B2GP-PLYP-D3(BJ)": 10.1}, {"member": "Si(OH)2(OEt)2 (X = OH, hydroxo)", "ωB97M-V": 10.41, "PBE0-D3(BJ)": 9.93, "r²SCAN-D4": 9.51, "B2GP-PLYP-D3(BJ)": 10.31, "CCSD(T)": 10.61}], "agreement": {"margin": 0.05, "all methods": {"on_each_member's_sign": {"agree": 3, "disagree": 0}, "on_each_pair's_order": {"agree": 2, "disagree": 0, "too_close_to_tell": 1}}, "PBE0-D3(BJ) against ωB97M-V": {"on_each_member's_sign": {"agree": 3, "disagree": 0}, "on_each_pair's_order": {"agree": 2, "disagree": 0, "too_close_to_tell": 1}, "mean_difference": -0.45, "mean_absolute_difference_as_percent_of_the_mean_size": 4.4, "mean_absolute_difference_in_changes_between_members_as_percent_of_their_mean_size": 9.8}, "r²SCAN-D4 against ωB97M-V": {"on_each_member's_sign": {"agree": 3, "disagree": 0}, "on_each_pair's_order": {"agree": 2, "disagree": 0, "too_close_to_tell": 1}, "mean_difference": -0.813, "mean_absolute_difference_as_percent_of_the_mean_size": 7.9, "mean_absolute_difference_in_changes_between_members_as_percent_of_their_mean_size": 27.5}, "B2GP-PLYP-D3(BJ) against ωB97M-V": {"on_each_member's_sign": {"agree": 3, "disagree": 0}, "on_each_pair's_order": {"agree": 2, "disagree": 0, "too_close_to_tell": 1}, "mean_difference": 0.1, "mean_absolute_difference_as_percent_of_the_mean_size": 1.6, "mean_absolute_difference_in_changes_between_members_as_percent_of_their_mean_size": 58.8}, "CCSD(T) against ωB97M-V": {"on_each_member's_sign": {"agree": 2, "disagree": 0}, "on_each_pair's_order": {"agree": 0, "disagree": 0, "too_close_to_tell": 1}, "mean_difference": 0.2, "mean_absolute_difference_as_percent_of_the_mean_size": 1.9, "mean_absolute_difference_in_changes_between_members_as_percent_of_their_mean_size": null}}}, {"quantity": "the adiabatic ionisation energy, in eV", "methods_and_checks": ["Single points in PySCF, in a triple-zeta basis with diffuse functions (quadruple zeta for CCSD(T)), on ωB97X-D3(BJ) structures, with a shared spin–orbit shift and, unless the value is vertical, zero-point energy. A member may never have been made. Each ion has the lowest form that any start reached. Other isomers weren't searched for, and may lie lower. The check that follows covers only the members that are marked as within it. On 34 measured adiabatic ionisation energies of main-group molecules (mostly small hydrides, halides and alkyls, and none of Ga, In, Sn or Zn), ωB97M-V is off by a mean of 0.16 eV (1.6%), which passes the limit of 3% that was set beforehand, as do its trends."], "members": [{"member": "SiH2(OEt)2 (X = H)", "ωB97M-V": 9.63, "PBE0-D3(BJ)": 9.41, "r²SCAN-D4": 9.21, "B2GP-PLYP-D3(BJ)": 9.76, "CCSD(T)": 9.87}, {"member": "SiMe2(OEt)2 (X = Me)", "ωB97M-V": 9.15, "PBE0-D3(BJ)": 8.95, "r²SCAN-D4": 8.77, "B2GP-PLYP-D3(BJ)": 9.09, "CCSD(T)": 9.23}, {"member": "Si(OH)2(OEt)2 (X = OH, hydroxo)", "ωB97M-V": 9.51, "PBE0-D3(BJ)": 9.27, "r²SCAN-D4": 9.04, "B2GP-PLYP-D3(BJ)": 9.62, "CCSD(T)": 9.72}], "agreement": {"margin": 0.05, "all methods": {"on_each_member's_sign": {"agree": 3, "disagree": 0}, "on_each_pair's_order": {"agree": 3, "disagree": 0}}, "PBE0-D3(BJ) against ωB97M-V": {"on_each_member's_sign": {"agree": 3, "disagree": 0}, "on_each_pair's_order": {"agree": 3, "disagree": 0}, "mean_difference": -0.22, "mean_absolute_difference_as_percent_of_the_mean_size": 2.3, "mean_absolute_difference_in_changes_between_members_as_percent_of_their_mean_size": 8.3}, "r²SCAN-D4 against ωB97M-V": {"on_each_member's_sign": {"agree": 3, "disagree": 0}, "on_each_pair's_order": {"agree": 3, "disagree": 0}, "mean_difference": -0.423, "mean_absolute_difference_as_percent_of_the_mean_size": 4.5, "mean_absolute_difference_in_changes_between_members_as_percent_of_their_mean_size": 18.7}, "B2GP-PLYP-D3(BJ) against ωB97M-V": {"on_each_member's_sign": {"agree": 3, "disagree": 0}, "on_each_pair's_order": {"agree": 3, "disagree": 0}, "mean_difference": 0.06, "mean_absolute_difference_as_percent_of_the_mean_size": 1.1, "mean_absolute_difference_in_changes_between_members_as_percent_of_their_mean_size": 39.6}, "CCSD(T) against ωB97M-V": {"on_each_member's_sign": {"agree": 3, "disagree": 0}, "on_each_pair's_order": {"agree": 3, "disagree": 0}, "mean_difference": 0.177, "mean_absolute_difference_as_percent_of_the_mean_size": 1.9, "mean_absolute_difference_in_changes_between_members_as_percent_of_their_mean_size": 33.3}}}, {"quantity": "the peak of the total cross section for ionisation by electrons, in Å²", "methods_and_checks": ["The binary-encounter-Bethe (BEB) model, on PySCF's Hartree–Fock orbitals with its threshold moved to DFT's ionisation energy, or on G₀W₀'s levels from ωB97X-D3(BJ). Both have core potentials beyond Ne. On 13 measured peak cross sections of main-group molecules (etchants, CO2 and halides of Si, Ga, Ge and Sn), BEB on Hartree–Fock's levels is off by a mean of 1.54 Å² (20.6%), and it misses the limits that were set beforehand (20% in values, 50% in their differences, and 85% of those with the right sign). On those 13, BEB on G₀W₀'s levels is off by 22.7%, and misses the limits too. On 7 more (alcohols, oxides of nitrogen and C2H2), which are too few to judge, the two are off by 12.5% and 20.6%, or 16.1% and 19.5% with a rough value for SiMe4."], "members": [{"member": "SiH2(OEt)2 (X = H)", "BEB on Hartree–Fock's levels": 16.6, "BEB on G₀W₀'s levels": 18.6}, {"member": "SiMe2(OEt)2 (X = Me)", "BEB on Hartree–Fock's levels": 21.8, "BEB on G₀W₀'s levels": 24.6}, {"member": "Si(OH)2(OEt)2 (X = OH, hydroxo)", "BEB on Hartree–Fock's levels": 18.8, "BEB on G₀W₀'s levels": 21.5}], "agreement": {"BEB on G₀W₀'s levels against BEB on Hartree–Fock's levels": {"on_each_member's_sign": {"agree": 3, "disagree": 0}, "on_each_pair's_order": {"agree": 3, "disagree": 0}, "mean_difference": 2.5, "mean_absolute_difference_as_percent_of_the_mean_size": 13.1, "mean_absolute_difference_in_changes_between_members_as_percent_of_their_mean_size": 15.4}}}, {"quantity": "the mean static electronic polarisability, in Å³", "methods_and_checks": ["ωB97M-V without its VV10 term, in PySCF, with all electrons in x2c-TZVPPall and diffuse functions. The polarisability is the electronic part alone, from the dipole in small static fields. The check that follows covers only the members that are marked as within it. On 16 measured polarisabilities (of hydrides, halides, three metallocenes and OsO4), ωB97M-V is off by a mean of 0.31 Å³ (3.6%), which passes the limit of 6% that was set beforehand, as do its trends."], "members": [{"member": "SiH2(OEt)2 (X = H)", "ωB97M-V": 12.6}, {"member": "SiMe2(OEt)2 (X = Me)", "ωB97M-V": 15.9}, {"member": "Si(OH)2(OEt)2 (X = OH, hydroxo)", "ωB97M-V": 13.1}]}]}